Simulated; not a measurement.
{"formula": "Sr2YCoO6", "space_group": "I4/mmm", "property": "magnetic ordering temperature, exchange couplings and magnons", "method": {"name": "r²SCAN+U (U = 2.3 eV on Co) fit to collinear orders' energies, with a classical Monte Carlo", "program": "The DFT code and UppASD 6.0.2", "known_error": "On oxides and fluorides with a U it was mostly too low, and came within a quarter of the measured ordering temperature for 7 of 9 in our first test but only 1 of 11 in a second, where it gave 0.1 to 2 times the measured one, and it was far too high for a ferromagnetic iodide."}, "notes": ["The couplings are from the energies of collinear orders, with the relaxed crystal held. 14 runs were made, in cells of up to 40 atoms. The k-meshes have 36 to 75 points.", "The magnons are from linear spin-wave theory without anisotropy.", "The Curie–Weiss temperature is much rougher than an ordering temperature, and can have the wrong sign where couplings compete.", "A coupling's neighbours are the number of such pairs that an atom of its first site has, on average.", "With the same couplings, quantum spins S would have mean-field and Curie–Weiss temperatures (S + 1)/S times as large as these classical ones.", "With a U the couplings and magnons may still be too strong. Classical spins order too low, which can hide that in the temperature.", "The remaining notes are on the crystal's structure and ground state.", "In our tests on oxides, the gap in r²SCAN with a U missed measured ones by 0.5 eV on average, and was about as often too wide as too narrow.", "r²SCAN+U can choose the wrong magnetic order, or give one to a crystal that really has none."], "caution": "Some of these results are doubtful; see the notes after them.", "structure": {"cell": {"a": 5.716, "c": 7.912}, "sites": [["Sr", "4d", 0, 0.5, 0.25], ["Y", "2a", 0, 0, 0], ["Co", "2b", 0, 0, 0.5], ["O", "4e", 0, 0, 0.2754], ["O", "8h", 0.2677, 0.2677, 0]], "relaxed_in": "r²SCAN+U (U = 2.3 eV on Co)", "starting_structure": "a calculated one from the Materials Project"}, "values": {"neel_temperature_K": 34, "mean_field_temperature_K": 44, "curie_weiss_temperature_K": -45, "model_keeps_the_order": true, "magnon_bandwidth_meV": 12, "fastest_magnon_speed_km_per_s": 7.2, "slowest_magnon_speed_km_per_s": 4.9, "mean_spins_with_what_they_induce_μB": {"Co": 2.0}, "chief_couplings": [{"pair": "Co–Co", "distance_Å": 5.66, "neighbours": 8, "spins": "opposed", "J_meV": -1.43}, {"pair": "Co–Co", "distance_Å": 5.72, "neighbours": 4, "spins": "parallel", "J_meV": -0.17}, {"pair": "Co–Co", "distance_Å": 7.91, "neighbours": 2, "spins": "parallel", "J_meV": 0.14}, {"pair": "Co–Co", "distance_Å": 8.08, "neighbours": 4, "spins": "parallel", "J_meV": 0.08}]}, "ground_state": {"method": "r²SCAN+U", "program": "dft", "energy_above_hull_meV_per_atom": 106, "magnetic_order": "antiferromagnetic"}, "notes_on_the_results": {"notes": ["They are fitted to E = −Σ J e·e over pairs of unit vectors, so a positive J favours parallel spins. There are 4 couplings, out to 8.1 Å, which take in those of longer bonds. The fit misses the energies by 0.12 meV per spin, where those energies span 11 meV per spin. So large a misfit could hide weak couplings that matter, so the results are rough.", "All of one atom's couplings add up to: Co +11.3 meV. In such a sum each counts as positive where it favours this order. In the model, parallel spins lie 11 meV per spin above this order, with the structure held.", "In the model this order is stable against every small turn, so no spiral, canting or other order lies lower."]}, "run_times": {"this_property": ["r²SCAN+U single point, 4 runs (20 atoms, 72 k-points, spin-polarised): 20 to 22 s each on 4 vCPUs (Intel Xeon), summing to 84 s.", "r²SCAN+U single point, 10 runs (spin-polarised): from 10 s (20 atoms, 75 k-points) to 27 s (40 atoms, 36 k-points) on 16 vCPUs, summing to 3.1 min.", "UppASD, classical Heisenberg Monte Carlo temperature scan with the model's ground state and spin waves (2 spins and 18 couplings per cell, supercells of some thousands of spins): 26 s on 16 vCPUs (AMD EPYC).", "Together these used 63 vCPU-minutes."]}}